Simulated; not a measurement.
{"formula": "Cu2Fe2Ge4O13", "space_group": "P2_1/m", "property": "a calculation that gave no result", "of": {"calculation": "magnetocrystalline anisotropy", "settings": {"functional": "r2SCAN", "self-consistent": false}}, "method": {"name": "magnetocrystalline anisotropy, for the crystal as relaxed in r²SCAN+U (U = 3 eV on Cu and 2.5 eV on Fe)", "program": "dft"}, "notes": ["The remaining notes are on the crystal's structure and ground state.", "In our tests on ten oxides and oxychlorides of divalent Cu, the gap in r²SCAN with a U missed measured ones by 0.4 eV on average, and was from 1.0 too narrow to 0.4 too wide.", "r²SCAN+U can choose the wrong magnetic order, or give one to a crystal that really has none.", "Where Cu is beyond divalent, the gap and the moments can be false: r²SCAN with a U gave both to LaCuO₃, whose films are paramagnetic metals (Wang et al., arXiv:2504.07369, 2025)."], "structure": {"cell": {"a": 4.879, "b": 8.535, "c": 12.128, "beta": 96.1}, "sites": [["Cu", "4f", 0.0435, 0.0034, 0.1255], ["Fe", "4f", 0.0477, 0.5615, 0.3759], ["Ge", "2e", 0.3938, 0.25, 0.4882], ["Ge", "2e", 0.507, 0.25, 0.7608], ["Ge", "2e", 0.5952, 0.25, 0.0053], ["Ge", "2e", 0.6636, 0.25, 0.2523], ["O", "2e", 0.2064, 0.25, 0.6683], ["O", "2e", 0.3544, 0.25, 0.8876], ["O", "2e", 0.4282, 0.25, 0.3468], ["O", "2e", 0.4345, 0.25, 0.1278], ["O", "2e", 0.7196, 0.25, 0.5648], ["O", "4f", 0.1332, 0.5798, 0.743], ["O", "4f", 0.203, 0.5819, 0.997], ["O", "4f", 0.2083, 0.0746, 0.4967], ["O", "4f", 0.2848, 0.5836, 0.2472]], "relaxed_in": "r²SCAN+U (U = 3 eV on Cu and 2.5 eV on Fe)", "starting_structure": "a measured one from the Crystallography Open Database"}, "ground_state": {"method": "r²SCAN+U", "program": "dft", "energy_above_hull_meV_per_atom": 27, "magnetic_order": "antiferromagnetic"}, "notes_on_the_results": {"notes": ["The anisotropy is not settled, since the spins' response to spin–orbit coupling comes out unstable. An unstable response may be the method's fault, or the calculated collinear order may be no minimum."]}, "run_times": {"this_calculation": ["r²SCAN single point with force-theorem magnetic anisotropy, stopped by an error, 3 runs (84 atoms, 12 k-points, spin-polarised): 5.3 to 7.9 min each on 16 vCPUs (AMD EPYC), summing to 19 min."]}}